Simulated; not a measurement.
{"formula": "Ti3V3Ga2", "space_group": "Pmm2", "property": "relaxed structure and formation energy", "method": {"name": "r²SCAN", "program": "dft", "known_error": "On magnetic metals in our tests, it missed measured formation enthalpies by 0.08 eV per atom and volumes by 2% on average. Its competing phases and elements may have used any of our builds. Put on one zero, their energies agreed within 0.13 meV per atom in nine of ten, but about one magnetic run in fifty ended in another state."}, "notes": ["A learned potential took the relaxation's first steps, and DFT finished it. No distortion of lower symmetry was looked for, except any that an order of spins or orbitals brings, so the crystal may be unstable against one.", "The hull is built from a list of measured and predicted phases of these elements, in the same method. Most of those were relaxed by a learned potential and then loosely by DFT, which in a few left the potential's cell as it was.", "In our tests the cohesive energies of 22 transition metals missed by 0.4 eV per atom on average, and a compound carries its elements' errors in proportion.", "The states at the Fermi level are averaged over about 0.1 eV.", "A label such as Ti1 counts that element's sites, in the structure's order.", "The formation energy is relative to ω-Ti (lower in r²SCAN than its usual form), bcc V and α-Ga.", "Our list of phases has no other structure of this formula, so none was compared.", "r²SCAN can give a metal moments that are too large, or that the real one lacks, and can choose the wrong order.", "r²SCAN's large moments on V made several metals' volumes over 5% too large in our tests."], "caution": "Some of these results are doubtful; see the notes after them.", "structure": {"cell": {"a": 4.938, "b": 4.961, "c": 4.957}, "sites": [["Ti", "1a", 0, 0, 0], ["Ti", "2h", 0.5, 0.2493, 0.2594], ["V", "1a", 0, 0, 0.4993], ["V", "2f", 0.2507, 0.5, 0.7531], ["Ga", "1b", 0, 0.5, 0.258], ["Ga", "1c", 0.5, 0, 0.7536]], "relaxed_in": "r²SCAN", "before_relaxation": {"source": "a calculated one from the Open Quantum Materials Database", "space_group": "Pmm2", "cell": {"a": 4.883, "b": 4.967, "c": 4.877}, "sites": [["Ti", "1a", 0, 0, 0], ["Ti", "2h", 0.5, 0.2518, 0.263], ["V", "1a", 0, 0, 0.5027], ["V", "2f", 0.2546, 0.5, 0.7459], ["Ga", "1b", 0, 0.5, 0.2546], ["Ga", "1c", 0.5, 0, 0.7548]]}}, "values": {"formation_energy_eV_per_atom": -0.288, "energy_above_hull_meV_per_atom": 47, "cohesive_energy_eV_per_atom": 4.51, "band_gap_eV": 0.0, "states_at_fermi_level_per_eV_per_atom": 0.85, "unenhanced_sommerfeld_coefficient_mJ_per_K2_per_mol_of_atoms": 2.0, "density_g_per_cm3": 5.96, "volume_Å3_per_atom": 15.18, "magnetic_order": "antiferromagnetic", "kind_of_order_is_decided_in_this_method": true, "net_moment_μB_per_formula_unit": 0.0, "dimensions_of_bonding": 3, "is_polar": true, "nearest_neighbours_Å": {"V–V": 2.46, "Ti–Ti": 2.47, "Ti–V": 2.48, "Ti–Ga": 2.74, "V–Ga": 2.75}, "neighbours": {"Ti1": "6 V (2 at 2.48 and 4 at 3.03 Å), 4 Ga (2 at 2.75 and 2 at 2.79 Å) and 4 Ti at 3.05 Å", "Ti2": "4 Ti (1 at 2.47, 1 at 2.49 and 2 at 3.05 Å), 4 Ga (1 at 2.74, 2 at 2.76 and 1 at 2.80 Å) and 6 V (4 at 3.01 and 2 at 3.06 Å)", "V1": "6 Ti (2 at 2.48 and 4 at 3.01 Å), 4 Ga (2 at 2.75 and 2 at 2.77 Å) and 4 V at 3.04 Å", "V2": "4 V (1 at 2.46, 1 at 2.48 and 2 at 3.04 Å), 4 Ga (1 at 2.75, 2 at 2.77 and 1 at 2.79 Å) and 6 Ti (2 at 3.01, 2 at 3.03 and 2 at 3.06 Å)", "Ga1": "6 V (4 at 2.75 and 2 at 2.79 Å) and 6 Ti (4 at 2.76 and 2 at 2.79 Å) [icosahedron]", "Ga2": "6 Ti (2 at 2.74, 2 at 2.75 and 2 at 2.80 Å) and 6 V at 2.77 Å [icosahedron]"}, "lowest_mixture_of_other_formulas": [{"formula": "Ti3VGa2", "space_group": "P-3m1", "share_of_atoms": 0.75, "formation_energy_eV_per_atom": -0.447, "structure_is_by_analogy": true}, {"formula": "V", "share_of_atoms": 0.25}], "energy_above_that_mixture_meV_per_atom": 47}, "notes_on_the_results": {"notes": ["In its magnetic order, a distortion strains the crystal by up to 1.0% and shifts atoms by up to 0.03 Å, which is averaged out in the structure that is given."]}, "run_times": {"relaxation_and_ground_state": ["The learned potential PET-OMat, first guess at the structure, which DFT may not use (8 atoms): 7 s on 4 vCPUs (Intel Xeon).", "r²SCAN single point, 8 runs (8 atoms): from 25 s (96 k-points, spin-polarised) to 49 s (360 k-points, spin-polarised, light settings) on 4 vCPUs (Intel Xeon), summing to 4.2 min.", "r²SCAN single point, 19 runs (spin-polarised): from 11 s (8 atoms, 686 k-points) to 80 s (16 atoms, 192 k-points, light settings) on 16 vCPUs, summing to 10 min.", "r²SCAN relaxation, 4 runs (spin-polarised): from 22 s (16 atoms, 180 k-points, 6 steps) to 69 s (16 atoms, 160 k-points, 6 steps) on 16 vCPUs, summing to 3.1 min.", "r²SCAN single point with band energies (16 atoms, 350 k-points, bands at 271 k-points, spin-polarised): 3.1 min on 16 vCPUs (AMD EPYC).", "Together these used 4.7 vCPU-hours."]}}